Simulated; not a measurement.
{"what": "the Al 2p XPS line, atom by atom", "series": ["the Al 2p line in this stack, by the atom's bonds and depth, with typical atoms of the commonest and the most unlike bondings"], "stack": "orthorhombic HfO₂(100) on amorphous Al₂O₃", "model": "The clean cell has 285 atoms and is 11.3 × 11.3 Å in the plane. It repeats 13 Å of orthorhombic HfO₂ and 11 Å of amorphous Al₂O₃, with no vacuum. The periodic stack has 13 Å of orthorhombic HfO₂(100), at its own lattice, and 11 Å of amorphous Al₂O₃, with two abrupt interfaces and no hydrogen. The crystal's longest axis is normal to the interfaces, so it is polarised along them, and not across them. The glass was melted and quenched between the crystal's faces, with springs to keep the crystal whole, on the learned potential NEP89, and then annealed on the learned potential PET-MAD, while a restraint kept the layers from polarising along the normal. This one was chosen from 8 that r²SCAN relaxed, by their energies, gaps, built-in fields and odd coordinations. r²SCAN aged it by keeping whichever of 280 local disturbances lowered it, and relaxed its atoms and its period. It is one model of many possible local structures.", "method": "XPS binding energies by ΔSCF in VASP 6.6.1, with plane waves to 420 eV and PAW potentials, in the screened hybrid HSE06, the meta-GGA r²SCAN and the GGA PBEsol, each self-consistent. A binding energy is the total energy with one core electron taken from one atom, less the ground state's, with the atoms held. The valence electrons relax about the hole. The hole is spherical and has no spin, and the other core electrons are frozen, so there are no multiplets, spin–orbit splittings, satellites or widths. The structures were relaxed beforehand in our DFT code's HSE06. The runs have the one k-point (¼, ¼, ¼). The electron leaves the cell, and the hole's periodic images are removed by this study's own solution of Komsa and Pasquarello's model, with the layers' calculated optical permittivities. That leaves a lone hole at its nearest interface, with the thick layer on each side going on for ever, and with any layer of under 8.5 Å between them as it is. No layer has free carriers. The PAW files are Al_GW, Hf_sv_GW and O. VASP's warning from BRMIX comes once, as a charged cell's run starts from neutral atoms' densities, and is harmless there. Where mixing didn't settle, a run went on by direct minimisation, and any error from FEXCP is that first try's.", "known_errors": "Against measurements, this study's HSE06 values (r²SCAN's at metals) were off on average by 0.32 eV (28.4%) in 55 shifts of atoms at interfaces or defects (with the right sign in 50 of the 51 of 0.3 eV or more), 0.33 eV (12.1%) in 16 shifts between layers (with the right sign in 16 of the 16 of 0.3 eV or more) and 0.42 eV (42% of a typical shift of 1 eV) in 38 lines counted from another element's or from a metal's Fermi level. Our marks are 25% with nine right signs in ten for each of the first two groups, and 0.5 eV for the third. By those, the first misses. Without GeO₂'s values, whose miss led us to change Ge's PAW file, the first group was 0.29 eV (26.6%) off, and the first misses. 49 more measured values have no calculated one. A measured peak's assignment to a bonding is itself often inferred, and some were measured on another shell, as Ga's and Ge's 3d. As a test of the frozen core, HSE06's shifts between gas molecules were set against all-electron ΔSCF in PySCF: Al 2p was, on average over 2 shifts, 0.15 eV (12%) off. In r²SCAN, a cell of twice the area moved six shifts in three clean stacks by up to 0.04 eV (4% of a shift of 1 eV), and a 4 × 4 mesh of k-points by up to 0.01. A shift between two layers includes this model's interface dipole. Its error can only be judged from the band offsets, which have the functional's own error too. In our DFT code's HSE06 its barrier for electrons from orthorhombic HfO₂ into amorphous Al₂O₃, as a mean over its interfaces, is 0.45 eV (164%) under the difference of their measured barriers on Si, and has the opposite sign, so which side's band edge is the higher is probably wrong here.", "conventions": "A shift is positive where the binding energy is higher, and counts from a layer's mean line in the clean stack: Al 2p from that of the amorphous Al₂O₃. A mean line is that of the layer's regular inner atoms, with their mean initial state and the mean screening of up to three of them. A shift's initial-state part is that of the core's Kohn–Sham level in the ground state, and its final-state part is the rest, which comes from how the hole is screened. Where both layers have an element, each atom's shift counts from the layer in which it lies. No shift between the two layers is given, since this model's interface dipole is probably far from a real stack's. Each binding energy is calculated as a difference from the same line in a gas, and put on an absolute scale by the measured Al 2p at 79.33 eV in Al(C₅H₇O₂)₃ (as given in Schaaf, Lawrence Berkeley Laboratory preprint LBL-4176, 1975, on an old scale that is probably about 0.2 eV low). A shift uses no measured value. The valence edge of orthorhombic HfO₂ is its bulk's, at the layer's middle in the clean stack, in each functional's own bands, and a crystal's includes spin–orbit coupling. Its distance from this cell's last filled level is our DFT code's, with r²SCAN's for PBEsol. A measurement from the Fermi level is higher by that level's height over the edge. An IAO charge is an atom's charge in our DFT code's intrinsic atomic orbitals, in HSE06, without the hole. Atoms keep their numbers in the clean stack. A depth counts from the plane that divides two layers, which an interface's own atoms can lie on either side of. Interface 1 is orthorhombic HfO₂(100) under amorphous Al₂O₃. Interface 2 is orthorhombic HfO₂(100) over amorphous Al₂O₃.", "mean_lines": [{"line": "Al 2p", "layer": "amorphous Al₂O₃", "inner_atoms": 28, "of_which_a_hole_counts_in_the_mean": 3, "shift_eV": "the zero", "standard_deviation_of_their_initial_state_shifts_in_PBEsol_eV": 0.29, "slope_of_the_layer's_initial_state_shifts_along_z_in_PBEsol_eV_per_nm": -0.14, "part of the line that is screening by the other layers, in the continuum model, eV": -0.08}], "atoms_with_a_hole": [{"atom": "Al180", "place": "0.8 Å into the amorphous Al₂O₃ from interface 1", "bonds_angstrom": {"O211": 1.791, "O253": 1.815, "O137": 1.842, "O265": 1.867, "O237": 1.956, "O149": 2.182}, "iao_charge": 1.21, "Al 2p shift, eV": {"HSE06": -0.61, "r²SCAN": -0.59, "PBEsol": -0.62}, "parts_of_PBEsol's_shift_eV": {"initial_state": -0.36, "final_state": -0.26}}, {"atom": "Al167", "place": "0.8 Å into the amorphous Al₂O₃ from interface 1", "bonds_angstrom": {"O235": 1.796, "O278": 1.828, "O264": 1.838, "O236": 1.873, "O140": 1.922}, "iao_charge": 1.27, "Al 2p shift, eV": {"HSE06": -0.08, "r²SCAN": -0.09, "PBEsol": -0.12}, "parts_of_PBEsol's_shift_eV": {"initial_state": 0.12, "final_state": -0.24}}, {"atom": "Al196", "place": "2.3 Å into the amorphous Al₂O₃ from interface 1", "bonds_angstrom": {"O223": 1.813, "O236": 1.835, "O241": 1.853, "O140": 1.891, "O219": 1.974}, "iao_charge": 1.32, "Al 2p shift, eV": {"HSE06": 0.56, "r²SCAN": 0.55, "PBEsol": 0.49}, "parts_of_PBEsol's_shift_eV": {"initial_state": 0.61, "final_state": -0.12}}, {"atom": "Al195", "place": "3.8 Å into the amorphous Al₂O₃ from interface 1", "bonds_angstrom": {"O212": 1.747, "O283": 1.764, "O282": 1.774, "O222": 1.775}, "iao_charge": 1.37, "Al 2p shift, eV": {"HSE06": 0.35, "r²SCAN": 0.33, "PBEsol": 0.33}, "parts_of_PBEsol's_shift_eV": {"initial_state": 0.3, "final_state": 0.03}}, {"atom": "Al152", "place": "4.5 Å into the amorphous Al₂O₃ from interface 1", "bonds_angstrom": {"O230": 1.877, "O243": 1.879, "O212": 1.904, "O231": 1.963, "O228": 1.982, "O285": 2.154}, "iao_charge": 1.29, "Al 2p shift, eV": {"HSE06": 0.51, "r²SCAN": 0.51, "PBEsol": 0.45}, "parts_of_PBEsol's_shift_eV": {"initial_state": 0.52, "final_state": -0.07}}, {"atom": "Al194", "place": "5.0 Å into the amorphous Al₂O₃ from interface 2", "bonds_angstrom": {"O256": 1.763, "O222": 1.769, "O245": 1.77, "O263": 1.898, "O255": 1.948}, "iao_charge": 1.31, "Al 2p shift, eV": {"HSE06": -0.07, "r²SCAN": -0.06, "PBEsol": -0.05}, "parts_of_PBEsol's_shift_eV": {"initial_state": -0.03, "final_state": -0.02}}, {"atom": "Al177", "place": "4.0 Å into the amorphous Al₂O₃ from interface 2", "bonds_angstrom": {"O258": 1.798, "O210": 1.822, "O245": 1.831, "O224": 1.873, "O268": 1.9}, "iao_charge": 1.32, "Al 2p shift, eV": {"HSE06": -0.29, "r²SCAN": -0.28, "PBEsol": -0.27}, "parts_of_PBEsol's_shift_eV": {"initial_state": -0.27, "final_state": 0.0}}, {"atom": "Al166", "place": "1.0 Å into the amorphous Al₂O₃ from interface 2", "bonds_angstrom": {"O148": 1.909, "O135": 1.92, "O279": 1.95, "O276": 1.95, "O132": 1.956, "O275": 2.013}, "iao_charge": 1.24, "Al 2p shift, eV": {"HSE06": 0.32, "r²SCAN": 0.32, "PBEsol": 0.24}, "parts_of_PBEsol's_shift_eV": {"initial_state": 0.52, "final_state": -0.28}}], "agreement_of_the_functionals_on_those_shifts": {"margin": 0.1, "all methods": {"on_each_atom's_sign": {"agree": 6, "disagree": 0, "too_close_to_tell": 2}, "on_each_pair's_order": {"agree": 25, "disagree": 0, "too_close_to_tell": 3}}, "r²SCAN against HSE06": {"on_each_atom's_sign": {"agree": 6, "disagree": 0, "too_close_to_tell": 2}, "on_each_pair's_order": {"agree": 25, "disagree": 0, "too_close_to_tell": 3}, "mean_difference": 0.0, "mean_absolute_difference_as_percent_of_the_mean_size": 2.9, "mean_absolute_difference_in_changes_between_atoms_as_percent_of_their_mean_size": 3.2}, "PBEsol against HSE06": {"on_each_atom's_sign": {"agree": 6, "disagree": 0, "too_close_to_tell": 2}, "on_each_pair's_order": {"agree": 25, "disagree": 0, "too_close_to_tell": 3}, "mean_difference": -0.03, "mean_absolute_difference_as_percent_of_the_mean_size": 11.5, "mean_absolute_difference_in_changes_between_atoms_as_percent_of_their_mean_size": 9.5}}, "PBEsol's initial-state shifts of all the Al atoms, with no hole": [{"layer": "amorphous Al₂O₃", "bonded_to": "four O", "atoms": 28, "mean_eV": -0.02, "range_eV": [-0.65, 0.63]}, {"layer": "amorphous Al₂O₃", "bonded_to": "five O", "atoms": 20, "mean_eV": 0.09, "range_eV": [-0.27, 0.61]}, {"layer": "amorphous Al₂O₃", "bonded_to": "six O", "atoms": 6, "mean_eV": 0.24, "range_eV": [-0.36, 0.63]}], "median minutes for one hole on 32 CPUs, with each functional starting from the last one's orbitals": {"PBEsol": 6.8, "r²SCAN": 5.9, "HSE06": 46.4}, "run_times": ["single points of the ground state in VASP, in PBEsol, then r²SCAN, then HSE06 (285 atoms): 4,843 s on 32 vCPUs (AMD EPYC).", "single points with a core hole in VASP, in PBEsol, then r²SCAN, then HSE06, 8 runs (285 atoms): 2,469 to 4,582 s each on 32 vCPUs (AMD EPYC, Intel Xeon)."]}